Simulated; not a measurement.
{"formula": "Ba2SnBi4", "space_group": "I4/mmm", "property": "Bader charges", "method": {"name": "r²SCAN+rVV10, with Bader's analysis of the density", "program": "our DFT code", "known_error": "In our tests on over 100 crystals, our DFT code's and VASP's mean charges of an element differed by 0.01 e in the median, and by about 0.3 e at most, in perchlorates, where our DFT code's match a calculation with all the electrons."}, "notes": ["A Bader charge is not an oxidation state: in a salt it's usually smaller, and in an alloy it also counts how the atoms share the space.", "Our own script averages the atoms' charges, and gives any maximum of the density on a bond between two like atoms of a non-metal or metalloid to those atoms.", "Electrons between the atoms, as in an electride, count as an atom's unless the density has a maximum there.", "The values leave out spin–orbit coupling."], "structure": {"cell": {"a": 6.895, "c": 10.693}, "sites": [["Ba", "4c", 0, 0.5, 0], ["Sn", "2a", 0, 0, 0], ["Bi", "8f", 0.25, 0.25, 0.25]], "relaxed_in": "r²SCAN+rVV10", "starting_structure": "a calculated one from the Alexandria database"}, "values": {"mean_charges_e": {"Ba": 1.2, "Sn": -0.26, "Bi": -0.53}, "mean_basin_volumes_Å3": {"Ba": 28.5, "Sn": 32.2, "Bi": 41.2}}, "ground_state": {"method": "r²SCAN+rVV10", "program": "our DFT code", "energy_above_hull_meV_per_atom": 131, "magnetic_order": "none"}, "run_times": {"this_property": ["Our DFT code, r²SCAN+rVV10 single point with Bader charges (7 atoms, 7×7×7 k-mesh): 30 s on 4 vCPUs (Intel Xeon)."]}}